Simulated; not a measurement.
{"material": "amorphous In₂₈Zn₂₈Ga₂₆Al₁₈ oxide", "family": "amorphous oxide semiconductors", "design": {"base": "In", "second": "Ga", "second_percent": 26, "third": "Zn", "third_percent": 28, "fourth": "Al", "fourth_percent": 18}, "nominal_atomic_percent": {"Al": 7.63, "Ga": 11.02, "In": 11.86, "O": 57.63, "Zn": 11.86}, "method": "One cell of this glass, which learned potentials quenched from the melt and DFT then relaxed. One cell's values scatter about the glass's. Springs kept the hot anions from pairing. So fast a quench leaves more disorder than a real glass has, and the composition may really crystallise or unmix. VASP then calculated the cells in r²SCAN+rVV10 at one k-point, without spin. A cell counts as relaxed if no force is over 0.15 eV/Å. A learned potential proposes how the ions follow a strain or a field, and directions in which it slides are pinned. That can leave one cell's modulus a fifth too high. The moduli are Voigt's averages, an upper bound. Neighbours are counted within 1.32 times the cation's usual distance to its three nearest anions, and their means are over the cations. The mean bond length averages each kind of bond's median. The formation energy is from the elements' crystals and molecules, whose runs had their own cutoff and k-meshes, with no correction. The electrons' responses are plain r²SCAN's. ε∞ is from our DFT code, by perturbation theory on a 3×3×3 mesh, with the cells as VASP had relaxed them. The ions' part of κ is VASP's, with Born charges from a finite field at one k-point. The spectrum is VASP's, of independent electrons on a 3×3×3 mesh, with the empty bands raised by HSE06's shift. Tauc's line is fitted where α is 30,000 to 200,000 per cm, and no gap is given where it ends well below the cells' lowest transitions. The index is at 633 nm, from our DFT code's ε∞, with that spectrum's dispersion.", "check_against_measurements": {"summary": "Against measurements on dense films and bulk glasses of oxides and oxynitrides, this method's mean error, and its root-mean-square error in a change, were: density 1% low and 5% (45 cases); Young's modulus 18% low and 21% (29 cases); index 1% high and 3% (34 cases); dielectric constant κ 3% low and 37% (76 cases); Tauc gap 13% low and 23% (31 cases, and 1 with no value). Over amorphous materials of all sorts, they were 1% high and 2% for 50 bond lengths, and 1% high and 13% for 53 coordination numbers. No formation energy or thermal conductivity was compared. Those cases had ε∞ from VASP's finite field at one k-point, so the index and κ with our DFT code's ε∞ haven't been compared with measurements.", "properties": {"density": {"bar": "met", "least_change_taken_as_resolved": "12%"}, "Young's modulus": {"bar": "missed, with an error in a change of 21% (23% among films), against a bar of 11% and 64% for predicting no change", "least_change_taken_as_resolved": "26%"}, "refractive index": {"bar": "missed, with an error in a change of 4.1% among films, against a bar of 3.5% and 19% for predicting no change", "least_change_taken_as_resolved": "7%"}, "dielectric constant κ": {"bar": "missed, with an error in a change of 37% (45% among films), against a bar of 15% and 90% for predicting no change", "least_change_taken_as_resolved": "57%"}, "mean bond length": {"bar": "missed, with an error in a change of 2.7% among films, against a bar of 2% and 22% for predicting no change", "least_change_taken_as_resolved": "4%"}, "mean coordination number": {"bar": "missed, with an error in a change of 13% (15% among films), against a bar of 10% and 69% for predicting no change", "least_change_taken_as_resolved": "17%"}}}, "atoms_in_the_cell": {"Al": 8, "Ga": 11, "In": 11, "O": 57, "Zn": 12}, "density_g_per_cm3": 5.282, "youngs_modulus_gpa": 108.506, "mean_coordination": 4.619, "mean_bond_length_angstrom": 1.977, "formation_energy_ev_per_atom": -2.049, "static_dielectric_constant": 11.31, "refractive_index": 1.967, "bulk_modulus_gpa": 88.167, "shear_modulus_gpa": 41.898, "electronic_dielectric_constant": 3.715, "hse06_gap_between_levels_at_gamma_ev": 2.474, "failures": [], "structure_from_the_learned_potential": {"cubic_cell_side_angstrom": 10.771, "positions_angstrom": {"Al": [[4.239, 3.013, 0.068], [2.772, 5.705, 10.04], [1.809, 0.934, 3.505], [3.417, 8.232, 0.634], [9.39, 3.159, 2.799], [1.782, 7.345, 3.03], [5.928, 5.949, 7.211], [1.413, 8.949, 5.172]], "Ga": [[4.147, 9.614, 3.323], [9.236, 8.562, 6.652], [3.323, 8.056, 7.808], [6.537, 4.106, 1.865], [2.239, 2.961, 8.649], [0.077, 3.864, 10.589], [10.11, 3.125, 7.873], [8.322, 0.5, 4.372], [6.483, 8.723, 8.255], [1.499, 3.589, 5.501], [4.917, 6.625, 2.596]], "In": [[0.89, 0.373, 6.929], [6.884, 8.258, 4.889], [3.578, 6.356, 5.219], [7.809, 0.604, 7.355], [0.813, 6.156, 7.374], [10.769, 6.633, 0.98], [4.198, 0.163, 8.795], [1.825, 4.246, 2.336], [8.834, 9.178, 10.335], [7.686, 2.161, 10.616], [8.532, 6.001, 8.895]], "O": [[8.053, 3.075, 1.663], [9.509, 8.19, 1.267], [1.654, 10.748, 4.972], [9.641, 5.42, 10.524], [1.848, 7.769, 1.32], [4.238, 1.811, 5.072], [3.614, 2.015, 7.86], [2.509, 9.882, 7.844], [5.938, 3.393, 0.244], [0.109, 9.305, 6.385], [7.276, 1.624, 5.444], [0.51, 8.323, 3.81], [7.315, 7.715, 9.814], [6.012, 4.354, 6.396], [8.799, 0.421, 0.277], [6.239, 5.908, 1.57], [9.797, 1.264, 7.571], [5.611, 9.803, 4.374], [4.342, 6.625, 7.156], [8.231, 9.49, 8.255], [8.856, 7.477, 4.873], [9.818, 7.173, 7.782], [6.474, 5.397, 8.822], [9.564, 2.784, 9.737], [5.492, 6.777, 4.346], [4.084, 1.304, 10.536], [1.489, 5.161, 0.351], [1.323, 2.153, 10.078], [3.463, 4.128, 9.625], [2.096, 7.028, 8.96], [4.029, 6.67, 0.025], [2.926, 8.424, 4.105], [9.602, 1.604, 3.606], [4.742, 8.697, 8.9], [5.794, 3.647, 3.435], [8.183, 9.903, 5.723], [3.157, 5.998, 3.101], [3.439, 0.456, 2.785], [0.969, 0.529, 1.997], [6.888, 7.434, 6.91], [10.659, 9.889, 9.554], [4.599, 8.402, 1.949], [0.551, 5.928, 2.939], [1.106, 2.491, 6.961], [2.97, 9.698, 10.597], [10.725, 3.459, 1.679], [6.89, 1.888, 8.732], [3.022, 4.491, 5.96], [3.495, 3.218, 1.667], [8.4, 10.087, 2.984], [0.777, 4.352, 8.603], [0.333, 5.006, 5.706], [1.692, 2.716, 3.898], [8.735, 4.304, 3.958], [2.083, 7.555, 6.288], [8.75, 4.304, 7.533], [5.8, 10.466, 7.379]], "Zn": [[7.129, 3.595, 4.853], [2.513, 0.649, 0.773], [9.826, 5.789, 4.468], [1.523, 9.114, 9.502], [5.948, 6.448, 10.469], [9.493, 8.545, 3.226], [10.494, 0.986, 9.895], [4.355, 3.134, 6.417], [5.426, 0.507, 5.621], [6.961, 3.585, 7.963], [4.335, 2.381, 3.268], [9.835, 0.332, 1.996]]}}, "structure_relaxed_by_dft": {"cubic_cell_side_angstrom": 10.742, "positions_angstrom": {"Al": [[4.262, 3.025, 0.054], [2.772, 5.686, 10.016], [1.798, 0.939, 3.481], [3.433, 8.233, 0.607], [9.377, 3.137, 2.813], [1.786, 7.345, 3.011], [5.92, 5.928, 7.181], [1.417, 8.933, 5.153]], "Ga": [[4.143, 9.619, 3.295], [9.224, 8.536, 6.654], [3.317, 8.042, 7.78], [6.56, 4.112, 1.879], [2.225, 2.934, 8.624], [0.048, 3.86, 10.566], [10.07, 3.105, 7.839], [8.304, 0.505, 4.37], [6.464, 8.682, 8.242], [1.483, 3.582, 5.476], [4.926, 6.626, 2.572]], "In": [[0.913, 0.369, 6.916], [6.871, 8.253, 4.877], [3.58, 6.336, 5.196], [7.778, 0.594, 7.34], [0.828, 6.125, 7.346], [0.007, 6.633, 0.958], [4.205, 0.157, 8.792], [1.831, 4.252, 2.325], [8.787, 9.133, 10.322], [7.649, 2.136, 10.6], [8.506, 5.969, 8.86]], "O": [[8.027, 2.995, 1.697], [9.47, 8.161, 1.276], [1.653, 10.729, 4.951], [9.593, 5.412, 10.507], [1.859, 7.767, 1.299], [4.198, 1.827, 5.054], [3.604, 1.985, 7.837], [2.52, 9.857, 7.817], [5.953, 3.443, 0.229], [0.126, 9.279, 6.378], [7.247, 1.631, 5.444], [0.508, 8.309, 3.795], [7.302, 7.672, 9.788], [5.978, 4.337, 6.378], [8.748, 0.395, 0.276], [6.287, 5.922, 1.576], [9.773, 1.23, 7.575], [5.599, 9.799, 4.37], [4.346, 6.625, 7.13], [8.211, 9.459, 8.242], [8.835, 7.461, 4.872], [9.81, 7.134, 7.774], [6.446, 5.371, 8.792], [9.514, 2.769, 9.716], [5.489, 6.777, 4.334], [4.139, 1.311, 10.517], [1.481, 5.148, 0.344], [1.328, 2.074, 10.044], [3.456, 4.114, 9.583], [2.096, 7.002, 8.938], [4.026, 6.639, 0.048], [2.923, 8.42, 4.079], [9.618, 1.595, 3.637], [4.729, 8.66, 8.92], [5.759, 3.662, 3.429], [8.173, 9.882, 5.715], [3.161, 5.993, 3.081], [3.431, 0.492, 2.758], [0.957, 0.526, 1.98], [6.89, 7.404, 6.891], [10.611, 9.817, 9.541], [4.612, 8.406, 1.922], [0.559, 5.926, 2.923], [1.095, 2.477, 6.934], [2.961, 9.705, 10.559], [10.698, 3.452, 1.683], [6.834, 1.843, 8.725], [2.979, 4.507, 5.998], [3.492, 3.229, 1.636], [8.35, 10.063, 2.971], [0.759, 4.323, 8.599], [0.29, 4.975, 5.697], [1.697, 2.718, 3.87], [8.69, 4.3, 3.937], [2.078, 7.527, 6.253], [8.691, 4.269, 7.506], [5.774, 10.407, 7.353]], "Zn": [[7.094, 3.59, 4.853], [2.477, 0.703, 0.722], [9.796, 5.789, 4.43], [1.514, 9.071, 9.483], [5.941, 6.402, 10.441], [9.46, 8.524, 3.219], [10.427, 0.954, 9.836], [4.328, 3.137, 6.411], [5.38, 0.525, 5.619], [6.904, 3.549, 7.969], [4.323, 2.378, 3.242], [9.803, 0.321, 1.982]]}}, "run_times": ["r²SCAN response to a field in our DFT code, 4 runs (99 to 104 atoms): 25 to 32 s each on one H100."]}